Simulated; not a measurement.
{"formula": "SnGeS3", "space_group": "P2_1/c", "property": "point defect", "of": {"defect": "S on Sn's site"}, "method": {"name": "HSE06 supercell at one k-point, with the atoms held where r²SCAN+rVV10 left them after a search in PBEsol, and corrected for its size", "program": "VASP 6.6.1, with our DFT code for the band gap and the permittivities, and pydefect 0.10.1 for the correction"}, "notes": ["Charges from +2 to 0 were calculated, in a supercell of 60 atoms whose images lie 10.1 Å apart. There, at one mean-value k-point, away from Γ, VASP relaxed eleven defect structures with PBEsol, and then, with r²SCAN+rVV10, the best at each charge that the defect held. A relaxation stops, often at its first step in the second functional, once it is predicted to gain under 4 meV more in the first or 8 meV in the second, and that gain is counted. One that runs out of steps may have up to 50 meV left. The size correction (after Kumagai and Oba) uses a static permittivity of 9 to 57 by axis.", "VASP then ran HSE06 on three of the defect's structures and on the perfect cell, with the atoms held. Those are the states that were stable in r²SCAN or might become so, and the hybrid hasn't tested any other charge. The valence-band top is the perfect cell's highest level, moved by r²SCAN's step from its k-point to the true top, and the gap of 2.2 eV is HSE06's by our DFT code. These values leave out spin–orbit coupling, which hardly changes the ground state's gap.", "Only the nearest neighbours are listed, so longer bonds may be left out.", "The remaining notes are on the crystal's structure and ground state.", "The gap in r²SCAN+rVV10 is typically 20 to 30% too narrow, by our tests."], "caution": "Some of these results are doubtful; see the notes after them.", "structure": {"cell": {"a": 7.312, "b": 10.14, "c": 6.849, "beta": 105.2}, "sites": [["Sn", "4e", 0.1234, 0.0802, 0.2743], ["Ge", "4e", 0.3177, 0.7093, 0.4966], ["S", "4e", 0.0529, 0.6769, 0.9196], ["S", "4e", 0.2225, 0.5054, 0.415], ["S", "4e", 0.4907, 0.2159, 0.6873]], "relaxed_in": "r²SCAN+rVV10", "starting_structure": "a measured one from the Crystallography Open Database"}, "values": {"host_band_gap_eV": 2.17, "stable_charges": [2, 0], "further_charges_may_be_stable": true, "transition_levels": [{"charges": "+2/0", "above_valence_band_eV": 0.2, "below_conduction_band_eV": 1.97}]}, "ground_state": {"method": "r²SCAN+rVV10", "program": "our DFT code", "energy_above_hull_meV_per_atom": 0, "magnetic_order": "none"}, "notes_on_the_results": {"notes": ["As the Fermi level rises through the gap, the defect's charge goes from +2 to 0. (+2/0) lies 0.20 eV above the valence-band top and 1.97 eV below the conduction-band bottom. It takes more than one electron at once, but there the charge +1 lies 0.06 eV higher, so near that a negative U isn't shown. No negative state was found to be stable in the gap.", "Counting from the valence-band top, the study from r²SCAN+rVV10's energies, in the same gap, has (+2/+1) at 0.12 eV; (+1/0) at 0.15 eV.", "At a charge of +2, it has 2 S at 2.07 Å, where Sn had 5 S at 2.63 to 2.93 Å (of which 3 S are now 3.21 to 3.58 Å away), and lies 0.9 Å off the site. At a charge of 0, it has 2 S at 2.05 to 2.08 Å, where Sn had 5 S at 2.63 to 2.93 Å (of which 3 S are now 3.27 to 3.54 Å away), and lies 0.9 Å off the site.", "No run was made at a negative charge, since the search stops where PBEsol shows no level of the defect's own for more electrons, so such a state isn't ruled out. That near the valence-band top, and at so high a charge, (+2/0) may not lie in the gap at all, given the error of the correction for the cell's size.", "The remaining notes are on the crystal's structure and ground state.", "Learned potentials relaxed some other structures of this formula and put them higher, and DFT didn't calculate them, so one may still be lower."], "on_the_method": {"known_error": "This sort of defect wasn't checked systematically, but donors' levels deeper than 0.1 eV were 0.3 eV from measured ones on average, and anion vacancies' 0.5 eV."}}, "run_times": {"this_property": ["Our DFT code, r²SCAN single point (20 atoms, 20 k-points): 8 s on 4 vCPUs (AMD EPYC).", "Our DFT code, r²SCAN single point (20 atoms, 90 k-points): 15 s on 16 vCPUs (AMD EPYC).", "Our DFT code, r²SCAN single point with band energies, 2 runs (20 atoms, 20 k-points): 9 s (bands at 30 k-points) and 16 s (bands at 78 k-points) on 16 vCPUs (AMD EPYC).", "Our DFT code, r²SCAN single point with band energies (20 atoms, 20 k-points, bands at 10 k-points): 10 s on 4 vCPUs (AMD EPYC).", "Our DFT code, HSE06 single point with band energies (20 atoms, 24 k-points, bands at 2 k-points): 2.1 min on 32 vCPUs (AMD EPYC).", "Our DFT code, r²SCAN single point with band energies (20 atoms, 40 k-points, bands at 4 k-points): 20 s on 4 vCPUs (AMD EPYC).", "Our DFT code, r²SCAN DFPT Γ-point phonons, permittivity and Born charges with their ground state (20 atoms, 32 k-points, further k-points of its own for the field's response): 88 s on 16 vCPUs (AMD EPYC).", "Our DFT code, r²SCAN DFPT Γ-point phonons with their ground state (20 atoms, 120 k-points): 2.5 min on 16 vCPUs (AMD EPYC).", "pydefect, finite-size charge corrections, 10 runs: 2 to 3 s each on 4 vCPUs (AMD EPYC), summing to 27 s.", "Its runs, timed or not, include those on the perfect crystal, and the semilocal search for the defect's structures."]}}